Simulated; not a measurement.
{"formula": "Nb4BSe5", "space_group": "C2/m", "property": "electric field gradients and quadrupole couplings", "method": {"name": "r²SCAN", "program": "dft", "known_error": "In our tests on 74 crystals, 83 quadrupole couplings of various elements lay typically 10% from the measured ones, and within 25% four times in five, though small ones can be far off."}, "notes": ["The gradients are for atoms at rest. Vzz is the tensor's principal value of largest size. A coupling is the size of eQVzz/h, for the isotope's tabulated quadrupole moment Q (Stone, IAEA, INDC(NDS)-0833, 2021). A site's number counts its element's sites in the structure's order."], "values": {"sites": {"Nb1": {"Vzz_1e21_V_per_m2": -3.05, "asymmetry": 0.02, "isotope": "93Nb", "quadrupole_coupling_size_MHz": 23.6, "highest_NQR_line_MHz": 3.94}, "Nb2": {"Vzz_1e21_V_per_m2": -1.88, "asymmetry": 0.02, "isotope": "93Nb", "quadrupole_coupling_size_MHz": 14.6, "highest_NQR_line_MHz": 2.43}, "B": {"Vzz_1e21_V_per_m2": -0.41, "asymmetry": 0.33, "Vzz_axis": "towards a neighbouring Nb", "isotope": "11B", "quadrupole_coupling_size_MHz": 0.402, "highest_NQR_line_MHz": 0.205}, "Se1": {"Vzz_1e21_V_per_m2": -20.3, "asymmetry": 0.26}, "Se2": {"Vzz_1e21_V_per_m2": 5.72, "asymmetry": 0.11}, "Se3": {"Vzz_1e21_V_per_m2": 4.14, "asymmetry": 0.61}}}, "structure": {"cell": {"a": 16.023, "b": 3.481, "c": 7.26, "beta": 102.91}, "sites": [["Nb", "4i", 0.1391, 0, 0.0711], ["Nb", "4i", 0.4986, 0, 0.2081], ["B", "2a", 0, 0, 0], ["Se", "2c", 0, 0, 0.5], ["Se", "4i", 0.3291, 0, 0.1705], ["Se", "4i", 0.3376, 0, 0.6617]], "relaxed_in": "r²SCAN", "starting_structure": "a calculated one from the Alexandria database"}, "ground_state": {"method": "r²SCAN", "program": "dft", "energy_above_hull_meV_per_atom": 33, "magnetic_order": "none"}, "notes_on_the_results": {"notes": ["By Löwdin's projections, B's p orbital along the axis of Vzz holds 0.92 electrons, and the two across it 0.89 each on average. These counts move charge from anions to cations, so they compare only between sites with like neighbours, and to about 0.03 electron. In our tests an imbalance of under 0.2 electron followed the gradient poorly.", "At Nb1, Nb2, Se1, Se2 and Se3, a coarser mesh of k-points may change the gradient by up to a quarter, or by 0.04 × 10²¹ V/m² where it is small."]}, "run_times": {"this_property": ["r²SCAN single point with electric field gradients, 2 runs (10 atoms): 19 s (972 k-points) and 41 s (2,250 k-points) on 16 vCPUs (AMD EPYC).", "r²SCAN single point (10 atoms, 540 k-points): 18 s on 16 vCPUs (AMD EPYC).", "Together these used 21 vCPU-minutes."]}}